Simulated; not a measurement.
{"formula": "BaPdSb3", "space_group": "Cmcm", "property": "Bader charges", "method": {"name": "r²SCAN+rVV10, with Bader's analysis of the density", "program": "our DFT code", "known_error": "In our tests on over 100 crystals, our DFT code's and VASP's mean charges of an element differed by 0.01 e in the median, and by about 0.3 e at most, in perchlorates, where our DFT code's match a calculation with all the electrons."}, "notes": ["A Bader charge is not an oxidation state: in a salt it's usually smaller, and in an alloy it also counts how the atoms share the space.", "Our own script averages the atoms' charges, and gives any maximum of the density on a bond between two like atoms of a non-metal or metalloid to those atoms.", "Electrons between the atoms, as in an electride, count as an atom's unless the density has a maximum there.", "The values leave out spin–orbit coupling."], "structure": {"cell": {"a": 7.613, "b": 10.183, "c": 7.234}, "sites": [["Ba", "4c", 0, 0.2363, 0.25], ["Pd", "4c", 0, 0.6128, 0.25], ["Sb", "4c", 0, 0.8782, 0.25], ["Sb", "8e", 0.2826, 0, 0]], "relaxed_in": "r²SCAN+rVV10", "starting_structure": "a calculated one from the Alexandria database"}, "values": {"mean_charges_e": {"Ba": 1.32, "Pd": -0.62, "Sb": -0.23}, "mean_basin_volumes_Å3": {"Ba": 27.6, "Pd": 22.9, "Sb": 29.9}}, "ground_state": {"method": "r²SCAN+rVV10", "program": "our DFT code", "energy_above_hull_meV_per_atom": 62, "magnetic_order": "none"}, "run_times": {"this_property": ["Our DFT code, r²SCAN+rVV10 single point with Bader charges (10 atoms, 360 k-points): 16 s on 16 vCPUs (AMD EPYC)."]}}